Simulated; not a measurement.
{"formula": "Li2Ba2BiP", "space_group": "P-6m2", "property": "refractive index and optical absorption", "method": {"name": "r²SCAN with spin–orbit coupling, by independent particles, with the shift that would give HSE06's gap without the coupling, and without excitons, local fields or phonons", "program": "dft", "known_error": "In our tests it missed 15 measured gaps of compounds of Tl, Pb or Bi by 0.4 eV on average, mostly too low, and eight refractive indices were 4% too high."}, "notes": ["Each transition is smeared by 0.1 eV, which limits how well an onset is placed.", "The remaining notes are on the crystal's structure and ground state.", "The ground state's two gaps alone don't show whether spin–orbit coupling has inverted the bands.", "Without spin–orbit coupling, the gap in r²SCAN+rVV10 of a compound of Pb, Bi or Po can be far wider than the real one, as it is in PbTe and Bi₂Te₃.", "With spin–orbit coupling a gap in r²SCAN+rVV10 is usually too narrow, unless the bands are inverted, so it needn't be nearer the real one than the gap without."], "caution": "Some of these results are doubtful; see the notes after them.", "values": {"refractive_index_at_long_wavelengths": 2.99, "electronic_permittivity": 8.92, "refractive_index_at_589_nm": 3.65, "refractive_index_at_589_nm_by_polarisation": {"across c": 3.48, "along c": 3.97}, "birefringence_at_long_wavelengths": 0.208, "birefringence_at_589_nm": 0.488, "abbe_number": null, "onset_of_direct_absorption_at_1_per_μm_eV": 1.13, "onset_above_band_gap_eV": 0.43, "onset_of_direct_absorption_at_10_per_μm_eV": 1.76, "direct_absorption_at_589_nm_per_μm": 19, "efficiency_of_an_ideal_solar_cell_0.5_μm_thick_by_direct_absorption_percent": 16.3}, "structure": {"cell": {"a": 4.749, "c": 8.942}, "sites": [["Li", "1a", 0, 0, 0], ["Li", "1d", "1/3", "2/3", 0.5], ["Ba", "2i", "2/3", "1/3", 0.234], ["Bi", "1b", 0, 0, 0.5], ["P", "1c", "1/3", "2/3", 0]], "relaxed_in": "r²SCAN+rVV10", "starting_structure": "a calculated one from the Open Quantum Materials Database"}, "ground_state": {"method": "r²SCAN+rVV10", "program": "dft", "energy_above_hull_meV_per_atom": 38, "magnetic_order": "none"}, "notes_on_the_results": {"notes": ["Every transition is moved up by 0.17 eV, which without the coupling would make the least direct gap 1.19 eV, as in HSE06. The coupling narrows r²SCAN's least direct gap by 0.46 eV, to 0.56 eV, which the shift makes 0.73 eV. It narrows r²SCAN's band gap by 0.46 eV, and the same change turns the 1.16 eV in HSE06 into 0.70 eV.", "Direct absorption that is under 1 per μm, but can still matter in a thick piece, begins at the least direct gap of 0.73 eV.", "Some polarisation reaches 1 per μm at 1.03 eV, and at 1.50 eV all of them do, a spread of 0.47 eV. By axis, it is first reached at 1.50 eV across c and 1.03 eV along c.", "Up to 8 eV, the mean ε₂, smoothed by 0.1 eV, has peaks of 9.7 at 2.5 eV and 9.1 at 3.9 eV.", "Light of 589 nm lies above the direct gap, so the index there is the real part of a complex one, which we haven't tested and which can change fast with the wavelength. The mean index doesn't rise from 656 nm to 486, where it is 3.60 and 3.26, so it has no Abbe number.", "Sunlight (AM1.5G) offers 60.7 mA/cm² above the band gap of 0.70 eV, of which a film 500 nm thick on a mirror, with no reflection at its front, absorbs 42.9. With only the radiative loss of a perfect absorber with that gap, a film's efficiency would be 16.3%.", "Without the coupling, by the same functional and shift, absorption would reach 1 per μm at 1.48 eV, which is 0.32 eV above its band gap of 1.16 eV; the spread between polarisations would be 0.40 eV; at 589 nm the absorption would be 18 per μm and the index 3.76; a film's efficiency would be 24.0%.", "The coupling could be strong enough here to have inverted the bands, which this crystal's symmetry wouldn't show. If it has, this isn't an ordinary insulator's spectrum."]}, "run_times": {"this_property": ["r²SCAN single point, 2 runs (6 atoms): 6 s (320 k-points) and 11 s (75 k-points) on 4 vCPUs (Intel Xeon).", "r²SCAN single point with band energies, 2 runs (6 atoms, 196 k-points): 9 s (bands at 84 k-points) and 19 s (bands at 18 k-points) on 4 vCPUs (Intel Xeon).", "HSE06 single point with band energies (6 atoms, 108 k-points, bands at 2 k-points): 24 s on 16 vCPUs (Intel Xeon).", "r²SCAN+SOC single point with band energies (6 atoms, 108 k-points, with a search for the band edges over many further k-points): 4 s on 16 vCPUs (AMD EPYC).", "r²SCAN+SOC ground state and band symmetries (6 atoms, 144 k-points): 22 s on 16 vCPUs (Intel Xeon).", "r²SCAN+SOC single point with independent-particle optics (6 atoms, 196 k-points, 24,500-point k-mesh for the optics, 130 bands): 18 min on 16 vCPUs (Intel Xeon).", "r²SCAN single point with independent-particle optics (6 atoms, 196 k-points, 24,500-point k-mesh for the optics, 65 bands): 38 s on 16 vCPUs (AMD EPYC).", "r²SCAN single point with independent-particle optics (6 atoms, 256 k-points, 65 bands, k·p interpolation between the k-points): 70 s on 4 vCPUs (Intel Xeon).", "Together these used 5.4 vCPU-hours."]}}